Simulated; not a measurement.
{"series": "Knocking atoms off bare W(110), then modified (added Cl: 6 in the cell, or 7.1 per nm²), along the normal", "what_changes": "the kicked atoms", "about": "These values are gathered from the members' own records, and the series may have further members that aren't given here. A pair of members is compared in the methods that have both. The methods disagree on it if two put it in opposite orders, each by more than any stated margin, and it's otherwise too close to tell if one is within that margin. Signs are counted likewise. A percentage is null where the mean size is within the margin. Agreement between methods doesn't show that they're right.", "quantities": [{"quantity": "the least kick that takes it off, in eV", "methods_and_checks": ["Molecular dynamics in r²SCAN in VASP, on few k-points, with each threshold found to within 3%. Where surfaces are compared, each has one site, chosen for its few bonds to the host, and beside a foreign atom if any is. It needn't be the easiest site. A group's atoms all get the same velocity, and the threshold for a recoil of just one of them could be quite different. A sample was searched again in other functionals. Three thresholds in r²SCAN were checked against electron-beam damage. A threshold's largest part is the energy to free an atom, which was checked by 24 elements' cohesive energies, without zero-point or spin–orbit terms. In r²SCAN those are a mean of 0.36 eV (6%) off, and the differences between elements 0.51 eV (25%), of which 94% have the right sign. The three thresholds meet the marks that were set beforehand, but those differences miss theirs, of 20%, so a comparison between elemental solids is rough."], "members": [{"member": "Cl from atom 63, with 3 bonds to W", "note": "Its own record lists doubts.", "r²SCAN": 4.16}, {"member": "W from atom 54, with 12 bonds to Cl and W", "note": "WCl leaves. It probably has to squeeze past another atom.", "r²SCAN": 12.8}, {"member": "WCl from atom 54, with 13 bonds to Cl and W", "note": "It probably has to squeeze past another atom.", "r²SCAN": 12.3}, {"member": "WCl₂ from atom 54, with 14 bonds to W", "note": "Its own record lists doubts.", "r²SCAN": 11.6}]}, {"quantity": "the frozen removal energy, in eV", "methods_and_checks": ["In VASP, on few k-points. The energy to take the kicked atoms far away with every atom frozen, theirs and the slab's, as single points on the r²SCAN structure. The slab and the free atoms are each neutral, and each the lowest that a few starting spins led to. The other methods start from r²SCAN's electronic states, and only rVV10 has long-range dispersion. Nothing relaxes, so it's more than a desorption energy. It can't be measured."], "members": [{"member": "Cl from atom 63, with 3 bonds to W", "note": "Its own record lists doubts.", "r²SCAN": 4.01, "r²SCAN+rVV10": 4.22, "PBEsol": 4.32, "RPBE": 3.48}, {"member": "W from atom 54, with 12 bonds to Cl and W", "r²SCAN": 9.2, "r²SCAN+rVV10": 9.64, "PBEsol": 10.69, "RPBE": 8.55}, {"member": "WCl from atom 54, with 13 bonds to Cl and W", "r²SCAN": 10.36, "r²SCAN+rVV10": 10.97, "PBEsol": 11.81, "RPBE": 9.16}, {"member": "WCl₂ from atom 54, with 14 bonds to W", "note": "Its own record lists doubts.", "r²SCAN": 12.39, "r²SCAN+rVV10": 13.15, "PBEsol": 13.63, "RPBE": 10.63}], "agreement": {"margin": 0.1, "all methods": {"on_each_member's_sign": {"agree": 4, "disagree": 0}, "on_each_pair's_order": {"agree": 6, "disagree": 0}}, "r²SCAN+rVV10 against r²SCAN": {"on_each_member's_sign": {"agree": 4, "disagree": 0}, "on_each_pair's_order": {"agree": 6, "disagree": 0}, "mean_difference": 0.505, "mean_absolute_difference_as_percent_of_the_mean_size": 5.6, "mean_absolute_difference_in_changes_between_members_as_percent_of_their_mean_size": 6.9}, "PBEsol against r²SCAN": {"on_each_member's_sign": {"agree": 4, "disagree": 0}, "on_each_pair's_order": {"agree": 6, "disagree": 0}, "mean_difference": 1.12, "mean_absolute_difference_as_percent_of_the_mean_size": 12.5, "mean_absolute_difference_in_changes_between_members_as_percent_of_their_mean_size": 14.3}, "RPBE against r²SCAN": {"on_each_member's_sign": {"agree": 4, "disagree": 0}, "on_each_pair's_order": {"agree": 6, "disagree": 0}, "mean_difference": -1.03, "mean_absolute_difference_as_percent_of_the_mean_size": 11.5, "mean_absolute_difference_in_changes_between_members_as_percent_of_their_mean_size": 16.1}}}]}